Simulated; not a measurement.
{"formula": "CsHgAl2I8", "space_group": "P-3", "property": "magnetic ground state among collinear orders", "method": {"name": "r²SCAN+rVV10", "program": "dft", "known_error": "On insulators without a U in our tests, it told rightly whether a magnet has a net moment or is an antiferromagnet in 124 of 135, missed measured ordered moments by 0.4 μB on average, and gave an order to 9 of 22 that really have none. Its competing phases and elements may have used any of our builds. Put on one zero, their energies agreed within 0.13 meV per atom in nine of ten, but about one magnetic run in fifty ended in another state."}, "notes": ["The moments are spins alone, and a site's is that within a sphere whose radius is about 0.4 of its atom's shortest bond.", "A label such as I2 counts that element's sites, in the structure's order.", "The values with spin–orbit coupling rest on a further run, with no atom moved and the spins started along c. All the others leave it out."], "caution": "Some of these results are doubtful; see the notes after them.", "structure": {"cell": {"a": 7.37, "c": 10.712}, "sites": [["Cs", "1a", 0, 0, 0], ["Hg", "1b", 0, 0, 0.5], ["Al", "2d", "1/3", "2/3", 0.2412], ["I", "2d", "1/3", "2/3", 0.0041], ["I", "6g", -0.0038, 0.3471, 0.3164]], "relaxed_in": "r²SCAN+rVV10", "starting_structure": "a calculated one from the Alexandria database"}, "values": {"magnetic_order": "antiferromagnetic", "kind_of_order_is_decided_in_this_method": true, "net_moment_μB_per_formula_unit": 0.0, "site_moments_μB": {"Hg": [0.35, -0.35], "I2": [0.04, -0.04]}, "with_spin_orbit": {"sizes_of_spin_moments_μB": {"Hg": 0.34}}, "without_it_on_the_same_k_points": {"sizes_of_spin_moments_μB": {"Hg": 0.34}}, "list_of_orders": [{"order": "the ground state's order (spins opposed in none of the Hg–Hg pairs at 7.37 Å and all at 10.71 Å)", "energy_meV_per_magnetic_atom": -7.9}, {"order": "spins opposed in 2/3 of the Hg–Hg pairs at 7.37 Å and all at 10.71 Å", "energy_meV_per_magnetic_atom": -6.8}, {"order": "spins opposed in 2/3 of the Hg–Hg pairs at 7.37 Å and none at 10.71 Å", "energy_meV_per_magnetic_atom": -4.1}, {"order": "parallel spins", "energy_meV_per_magnetic_atom": 0}]}, "ground_state": {"method": "r²SCAN+rVV10", "program": "dft", "energy_above_hull_meV_per_atom": 64}, "notes_on_the_results": {"notes": ["By their coarse meshes of k-points, the list's energies can be several meV off.", "Spins are parallel out to 7.37 Å, and opposed in all of the Hg–Hg pairs at 10.71 Å and in none at 12.77 Å. The spins form alternating (001) layers, 10.7 Å apart. With its spins parallel, the net moment is 0.99 μB per formula unit, which counts the spin outside the spheres too.", "This is the lowest state found from five collinear starts. The list's distances and energies, per Hg, are from rougher runs with fewer k-points, on the structure relaxed from parallel spins. With the full k-points, and relaxed only where that promised a gain, this state lies 7.7 meV per Hg below parallel spins. Relaxing this order promised next to no gain, so its structure is the one to which the parallel start relaxed. The list leaves out the state without moments, which lies at +51.", "The ground state's band edges weren't searched for again with spin–orbit coupling, so its gap with that may be too wide.", "In r²SCAN+rVV10, a gap as narrow as this crystal's is often half the real one, or less."]}}